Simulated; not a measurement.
{"material": "amorphous SiO₂/largely crystalline HfO₂ with an oxide layer of 50% Gd and 50% Sm", "family": "dipole layers between amorphous silica and largely crystalline hafnia", "design": {"dopant": "Sm", "codopant": "Gd", "share": 50}, "added_cations_1e14_per_cm2": {"Gd": 3.63, "Sm": 3.63}, "method": "Learned potentials made this structure. NEP89 quenched the two films, and PET-MAD relaxed them, and then, with every mass set to 25 u, melted the middle of the stack at 5000 K, held it at 3200 K for 4.5 ps, cooled it to 1400 K in 9 ps and then to 100 K, and relaxed it. r²SCAN in VASP at 420 eV (PAW, Γ point, dipole correction) then relaxed it for up to 12 steps, towards 0.12 eV/Å. Atoms tagged 0 stayed where the potentials put them, and those tagged 2 moved as one body. A threshold shift is the vacuum step of a blank, which is the same stack with a layer of HfO₂, less this stack's. The learned potential is poor for open 4f shells, so it melted Y in place of Gd, and only the DFT relaxation tells the two apart. There Gd is trivalent, with its 4f electrons held in the core, so their levels are left out of the gap. The learned potential is poor for open 4f shells, so it melted Y in place of Sm, and only the DFT relaxation tells the two apart. There Sm is trivalent, with its 4f electrons held in the core, so their levels are left out of the gap. Our DFT code has no PAW file of Eu, Gd or Yb with 4f in the core, so VASP calculated these cells. The undoped ones are our DFT code's.", "check_against_measurements": "This method missed its check: for six elements, differences between mean shifts were 0.32 V off, where 0.25 was allowed and predicting no change gives 0.44. That supports a large change's direction, and not its size. The other quantities are unchecked. Measured with Gd alone, in other stacks: about −0.35 V from a cap of unknown dose, though +0.11 V without the gate's silicon overlayer (Caraveo-Frescas et al., Applied Physics Letters, 2012). No measured shift was compared for Sm.", "limits": "There is no silicon channel, gate metal or fixed charge, and the layer was put at the interface by hand. The potentials have no explicit long-range electrostatics. PET-MAD's energies favour large dipoles more than r²SCAN's do, so it probably exaggerates differences between layers. The slab's free faces can set its gap. The melt's height is fixed by an assumed volume for each oxide, which the added thickness mostly repeats.", "note": "This is one small glass. Its step scatters from glass to glass by 0.6 to 1.2 V, depending on the layer, so only the mean of many is a prediction. A state's shares are of its weight inside VASP's PAW spheres, and another division would give other shares.", "caution": "Some of these results are doubtful; see the notes after them.", "zero_of_the_shifts": "The blank only adds HfO₂ to HfO₂, which should shift nothing, yet its vacuum step lies 0.26 ± 0.05 V from that of the stack with no layer, for an unknown cause. So the zero of these shifts is unsure by about that much, and those from the blank were mostly more negative than the measured ones.", "threshold_shift_of_all_cells_V": {"mean": -0.564, "standard_error": 0.083, "cells": 127, "mean_from_the_stack_with_no_layer": -0.296}, "r2SCAN": {"vacuum_step_hafnia_less_silica_eV": -0.07, "slab_gap_eV": 4.03, "highest_filled_state_shares": {"O": 0.93, "Si": 0.0, "Hf": 0.07, "Gd": 0.0, "Sm": 0.0}, "lowest_empty_state_shares": {"O": 0.45, "Si": 0.24, "Hf": 0.04, "Gd": 0.21, "Sm": 0.06}, "threshold_shift_V": -0.847, "largest_force_left_eV_per_angstrom": 0.123, "dopants": {"Gd": {"effective_coordination_number": 5.2, "oxygen_bond_angstrom": 2.285, "share_of_its_oxygens_on_Si": 0.57, "share_of_its_oxygens_on_Hf": 0.57}, "Sm": {"effective_coordination_number": 5.13, "oxygen_bond_angstrom": 2.314, "share_of_its_oxygens_on_Si": 0.37, "share_of_its_oxygens_on_Hf": 0.68}}, "Si_O_Si_bridges": 41, "oxygens_on_one_Si": 14, "O_O_bonds": 0}, "structure_from_the_learned_potentials": {"cell_angstrom": [10.5, 10.5, 30.0], "elements": "O O O O O O O O O O Si O O Si O Si O Si Si Si O O Si O Si Si O O O O O O O O O Si Si Si Si O O O O Si Si Si Si O O O O O O Si O Si Si Si O Si Si O O O Si O O O O O O O O O Hf O O Hf O O O O Hf Hf O Hf Hf O O O O O O O Hf Hf Hf O O O Hf O O O O Hf O O O O O Hf Hf O O O O Hf O O O Hf Hf O O Hf Hf O O O Hf O Hf O O Hf Hf O Hf O Hf O O O Gd O O O Gd Gd O Sm O Gd Sm O O O Sm O O O Sm O", "tags": "11111101011001100110110011000111111010000000110010101101010001010100000021221212222211112112111112211221111222121222221121212211222221111121221111111111111111111111", "positions_angstrom": [[3.558, 7.967, 17.547], [4.306, 1.965, 17.758], [9.723, 0.004, 11.157], [1.561, 0.508, 10.092], [9.76, 4.951, 11.567], [3.081, 10.403, 15.292], [4.453, 9.65, 7.054], [5.41, 0.941, 14.662], [8.537, 1.467, 6.606], [8.468, 7.145, 10.737], [4.967, 7.814, 16.742], [7.376, 3.233, 5.293], [0.946, 4.693, 7.295], [3.922, 4.302, 11.585], [5.679, 10.457, 10.787], [6.876, 3.673, 9.216], [5.668, 2.308, 6.818], [5.61, 9.188, 11.805], [1.787, 2.085, 10.545], [7.638, 4.477, 6.334], [7.582, 4.652, 10.312], [6.959, 2.119, 9.748], [7.037, 1.801, 6.078], [3.736, 7.984, 9.114], [4.535, 10.062, 14.61], [0.06, 10.356, 9.77], [4.227, 7.091, 6.707], [0.634, 2.072, 6.886], [2.06, 8.692, 7.188], [0.539, 5.666, 14.638], [2.912, 4.846, 12.697], [3.99, 5.533, 10.445], [7.147, 8.956, 12.326], [0.626, 2.165, 11.813], [7.62, 6.373, 13.092], [10.15, 5.696, 7.318], [8.119, 7.656, 12.242], [1.544, 3.213, 7.624], [5.978, 0.838, 9.465], [6.539, 0.26, 5.701], [0.088, 8.867, 9.02], [5.784, 6.479, 8.683], [7.687, 3.846, 7.832], [4.573, 2.698, 7.944], [4.786, 5.031, 17.095], [4.686, 6.875, 9.86], [0.469, 8.68, 7.438], [9.09, 5.178, 6.193], [5.282, 7.76, 11.089], [5.279, 3.87, 8.858], [8.972, 7.167, 16.876], [10.352, 9.984, 6.662], [3.108, 2.837, 11.122], [9.877, 9.236, 14.181], [9.738, 0.863, 8.793], [9.813, 1.181, 12.298], [5.798, 6.813, 7.076], [8.971, 5.639, 10.338], [4.536, 1.378, 8.9], [9.944, 0.983, 7.192], [3.575, 8.362, 7.524], [5.069, 6.301, 16.114], [6.461, 5.6, 6.247], [4.613, 9.525, 13.034], [6.073, 9.755, 6.918], [5.119, 8.804, 15.475], [9.519, 5.755, 8.812], [6.605, 8.215, 6.766], [3.15, 3.108, 7.283], [6.627, 10.364, 8.333], [1.504, 2.949, 9.212], [10.481, 7.232, 6.921], [4.7, 1.334, 22.89], [7.994, 4.378, 14.941], [1.198, 8.055, 24.279], [1.195, 9.309, 22.696], [2.941, 10.468, 21.082], [6.446, 5.47, 23.179], [10.069, 2.735, 20.13], [1.2, 6.583, 22.892], [6.446, 4.096, 24.649], [8.194, 9.311, 22.696], [9.947, 5.472, 23.179], [4.699, 2.803, 24.281], [0.804, 7.463, 19.64], [1.225, 3.95, 20.573], [8.222, 9.049, 17.315], [9.908, 5.246, 20.931], [8.197, 6.586, 22.889], [8.567, 2.119, 12.721], [1.632, 1.755, 17.503], [1.201, 4.057, 22.699], [1.53, 10.156, 18.902], [8.182, 5.244, 18.751], [1.29, 4.835, 16.319], [1.339, 9.152, 20.598], [2.95, 1.175, 19.033], [2.949, 1.656, 24.707], [2.947, 4.096, 24.658], [8.507, 7.77, 19.296], [8.38, 3.956, 20.49], [9.943, 1.657, 24.706], [2.949, 6.907, 24.707], [6.743, 5.24, 20.938], [7.672, 2.794, 18.946], [6.623, 6.488, 19.378], [1.258, 6.784, 17.211], [6.447, 9.347, 24.655], [8.198, 1.339, 22.881], [4.698, 6.585, 22.888], [3.316, 4.443, 16.736], [9.945, 0.221, 23.18], [2.662, 6.465, 19.134], [6.446, 6.904, 24.706], [9.947, 6.907, 24.705], [4.704, 9.31, 22.694], [4.695, 4.058, 22.698], [2.947, 0.221, 23.179], [2.562, 2.583, 20.279], [9.897, 4.704, 16.975], [1.196, 1.334, 22.896], [4.701, 9.283, 20.655], [4.699, 8.055, 24.279], [9.982, 10.049, 20.983], [2.948, 9.348, 24.648], [8.197, 2.805, 24.275], [8.038, 3.841, 16.978], [6.466, 0.043, 21.045], [8.198, 4.063, 22.693], [6.452, 1.654, 24.704], [8.197, 8.055, 24.28], [9.946, 4.098, 24.651], [6.45, 0.218, 23.179], [3.184, 7.993, 20.359], [8.496, 9.274, 15.081], [9.998, 6.36, 18.473], [8.082, 9.312, 20.608], [1.227, 4.914, 18.758], [1.197, 2.806, 24.284], [4.599, 10.37, 19.055], [2.948, 5.468, 23.184], [9.942, 9.348, 24.652], [8.678, 2.034, 16.547], [6.304, 8.0, 20.612], [1.619, 9.027, 16.738], [6.905, 10.489, 16.753], [10.044, 0.291, 13.662], [1.55, 3.294, 14.999], [9.051, 6.36, 14.901], [7.423, 4.159, 12.734], [0.627, 8.634, 14.901], [10.046, 1.234, 18.331], [8.152, 10.413, 18.956], [3.16, 2.096, 15.94], [0.984, 4.248, 13.075], [2.658, 5.437, 20.892], [6.02, 4.012, 16.97], [9.493, 8.113, 13.021], [6.265, 1.163, 18.438], [5.408, 3.932, 12.081], [10.054, 9.818, 17.242], [6.285, 7.912, 17.733], [7.629, 0.854, 14.964], [4.746, 5.698, 18.643]]}, "structure_after_r2SCAN": {"cell_angstrom": [10.5, 10.5, 30.0], "elements": "O O O O O O O O O O Si O O Si O Si O Si Si Si O O Si O Si Si O O O O O O O O O Si Si Si Si O O O O Si Si Si Si O O O O O O Si O Si Si Si O Si Si O O O Si O O O O O O O O O Hf O O Hf O O O O Hf Hf O Hf Hf O O O O O O O Hf Hf Hf O O O Hf O O O O Hf O O O O O Hf Hf O O O O Hf O O O Hf Hf O O Hf Hf O O O Hf O Hf O O Hf Hf O Hf O Hf O O O Gd O O O Gd Gd O Sm O Gd Sm O O O Sm O O O Sm O", "tags": "11111101011001100110110011000111111010000000110010101101010001010100000021221212222211112112111112211221111222121222221121212211222221111121221111111111111111111111", "positions_angstrom": [[3.795, 7.808, 17.42], [4.463, 1.891, 17.544], [9.735, -0.016, 11.127], [1.588, 0.505, 10.048], [9.718, 5.017, 11.555], [3.108, 10.191, 15.232], [4.453, 9.65, 7.054], [5.368, 0.802, 14.6], [8.537, 1.467, 6.606], [8.393, 7.192, 10.625], [5.175, 7.634, 16.575], [7.376, 3.233, 5.293], [0.946, 4.693, 7.295], [4.011, 4.337, 11.6], [5.674, 10.461, 10.776], [6.876, 3.673, 9.216], [5.668, 2.308, 6.818], [5.627, 9.174, 11.762], [1.8, 2.079, 10.536], [7.638, 4.477, 6.334], [7.572, 4.676, 10.28], [6.966, 2.116, 9.73], [7.037, 1.801, 6.078], [3.736, 7.984, 9.114], [4.544, 9.888, 14.534], [0.078, 10.354, 9.755], [4.227, 7.091, 6.707], [0.634, 2.072, 6.886], [2.06, 8.692, 7.188], [0.691, 5.548, 14.662], [3.134, 4.97, 12.764], [4.011, 5.531, 10.422], [7.17, 9.018, 12.31], [0.631, 2.123, 11.763], [7.674, 6.449, 13.025], [10.15, 5.696, 7.318], [8.15, 7.715, 12.149], [1.544, 3.213, 7.624], [5.978, 0.838, 9.465], [6.539, 0.26, 5.701], [0.088, 8.867, 9.02], [5.784, 6.479, 8.683], [7.687, 3.846, 7.832], [4.573, 2.698, 7.944], [4.977, 4.872, 16.973], [4.696, 6.876, 9.85], [0.469, 8.68, 7.438], [9.09, 5.178, 6.193], [5.359, 7.75, 11.038], [5.279, 3.87, 8.858], [9.287, 7.012, 16.82], [10.352, 9.984, 6.662], [3.042, 2.915, 11.192], [10.038, 9.153, 13.997], [9.738, 0.863, 8.793], [9.834, 1.168, 12.249], [5.798, 6.813, 7.076], [8.929, 5.681, 10.314], [4.536, 1.378, 8.9], [9.944, 0.983, 7.192], [3.575, 8.362, 7.524], [5.246, 6.116, 15.949], [6.461, 5.6, 6.247], [4.562, 9.446, 12.937], [6.073, 9.755, 6.918], [5.234, 8.628, 15.293], [9.519, 5.755, 8.812], [6.605, 8.215, 6.766], [3.15, 3.108, 7.283], [6.627, 10.364, 8.333], [1.504, 2.949, 9.212], [10.481, 7.232, 6.921], [4.946, 1.274, 22.677], [8.207, 4.463, 14.879], [1.444, 7.995, 24.067], [1.441, 9.249, 22.484], [3.162, 10.416, 20.871], [6.693, 5.411, 22.966], [10.345, 2.682, 20.147], [1.446, 6.524, 22.679], [6.692, 4.036, 24.437], [8.44, 9.251, 22.484], [10.193, 5.412, 22.966], [4.946, 2.744, 24.068], [1.043, 7.435, 19.404], [1.528, 3.837, 20.416], [8.455, 8.878, 17.191], [10.139, 5.245, 20.608], [8.443, 6.527, 22.676], [8.594, 2.102, 12.64], [1.812, 1.819, 17.386], [1.447, 3.998, 22.487], [1.734, 10.106, 18.69], [8.332, 5.143, 18.578], [1.486, 4.636, 16.298], [1.573, 9.106, 20.394], [3.153, 1.113, 18.838], [3.195, 1.596, 24.494], [3.193, 4.037, 24.445], [8.716, 7.628, 19.184], [8.646, 3.892, 20.323], [10.189, 1.598, 24.494], [3.195, 6.848, 24.494], [6.981, 5.156, 20.776], [8.099, 2.658, 18.798], [6.828, 6.382, 19.224], [1.493, 6.583, 17.066], [6.693, 9.288, 24.442], [8.444, 1.279, 22.668], [4.944, 6.526, 22.675], [3.524, 4.286, 16.581], [10.191, 0.161, 22.967], [2.909, 6.4, 18.994], [6.692, 6.845, 24.493], [10.193, 6.847, 24.492], [4.95, 9.25, 22.482], [4.941, 3.999, 22.486], [3.193, 0.162, 22.966], [2.882, 2.522, 20.115], [10.16, 4.379, 17.059], [1.443, 1.274, 22.684], [4.922, 9.246, 20.453], [4.945, 7.995, 24.066], [10.205, 9.985, 20.752], [3.194, 9.288, 24.435], [8.444, 2.745, 24.063], [8.248, 3.776, 16.81], [6.696, -0.036, 20.85], [8.444, 4.003, 22.481], [6.698, 1.594, 24.491], [8.443, 7.996, 24.068], [10.192, 4.039, 24.438], [6.696, 0.159, 22.966], [3.401, 7.952, 20.178], [8.679, 8.974, 14.918], [10.237, 6.168, 18.449], [8.289, 9.206, 20.426], [1.536, 4.818, 18.644], [1.444, 2.747, 24.071], [4.795, 10.3, 18.837], [3.194, 5.409, 22.971], [10.188, 9.289, 24.439], [8.589, 1.913, 16.331], [6.487, 7.942, 20.379], [1.742, 8.826, 16.598], [7.062, 10.19, 16.563], [10.081, 0.256, 13.606], [1.706, 3.183, 14.849], [9.275, 6.462, 14.762], [7.517, 4.195, 12.73], [0.789, 8.475, 14.647], [10.201, 1.203, 18.241], [8.337, 10.243, 18.752], [3.336, 1.966, 15.717], [1.146, 4.245, 12.986], [2.903, 5.383, 20.748], [6.22, 3.85, 16.909], [9.62, 8.164, 12.733], [6.499, 1.137, 18.158], [5.488, 3.863, 11.991], [10.218, 9.759, 16.989], [6.54, 7.69, 17.5], [7.672, 0.62, 14.733], [4.944, 5.574, 18.499]]}, "notes_on_the_results": {"known_limit": "Where our DFT code holds a lanthanide's 4f shell in the core, it uses pslibrary's PAW files with an added f projector. That projector was set by agreement with VASP, so a repeat in VASP isn't wholly independent. "}, "run_times": ["melt and quench of 2 cells with the learned potential PET-MAD, 64 runs (164 atoms): 3,923 to 6,856 s each on 4 vCPUs (AMD EPYC).", "r²SCAN relaxation in VASP, 127 runs (164 atoms): 1,276 to 7,498 s each on 16 vCPUs (AMD EPYC, Intel Xeon).", "HSE06 single point in VASP, 4 runs (164 atoms): 1,474 to 2,266 s each on 16 vCPUs (AMD EPYC)."]}